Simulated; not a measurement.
{"material": "amorphous Zr₅₇Ta₄₃ oxide", "nominal_atomic_percent": {"O": 68.9, "Ta": 13.37, "Zr": 17.73}, "how_its_cells_were_made": "The learned potential PET-MAD-S 1.6 cooled 6 melts of about 102 atoms (starting temperature 3700 to 4500 K) at 81 to 99 K/ps, with its pressure corrected to DFT's, to 45% of their starting temperature, and then to 300 K in a few ps. VASP, in r²SCAN+rVV10 without spin, then relaxed each glass's atoms and volume at 0 K. Springs kept the hot anions from pairing. So fast a quench leaves more disorder than a real glass has, and the composition may really crystallise or unmix.", "cell": "Number 1 of 6. One cell's values scatter about the glass's.", "atoms_in_the_cell": {"O": 71, "Ta": 14, "Zr": 18}, "structure": {"method": "A learned potential's quench, last relaxed in r²SCAN+rVV10 by our DFT code.", "cubic_cell_side_angstrom": 10.989, "positions_angstrom": {"O": [[3.18, 5.49, 3.02], [7.29, 1.93, 4.76], [10.62, 10.84, 9.1], [4.93, 8.6, 7.71], [0.29, 9.58, 1.26], [1.19, 1.36, 6.19], [3.28, 9.08, 1.86], [9.27, 8.29, 2.39], [7.22, 5.19, 8.47], [3.81, 5.8, 7.84], [9.43, 4.69, 10.09], [7.87, 4.96, 3.74], [9.94, 0.66, 4.62], [2.96, 4.7, 0.47], [8.73, 9.05, 7.18], [4.17, 2.28, 4.99], [5.42, 0.72, 2.9], [1.22, 6.68, 1.41], [6.89, 2.36, 7.65], [10.5, 3.01, 7.72], [9.7, 3.13, 4.99], [5.32, 5.58, 9.95], [10.2, 8.62, 5.05], [7.77, 7.42, 4.31], [2.45, 7.66, 9.56], [2.22, 3.12, 2.73], [7.1, 10.45, 9.01], [5.75, 6.22, 2.84], [10.61, 7.38, 9.9], [4.39, 3.11, 7.84], [2.05, 2.82, 9.2], [1.19, 5.14, 8.62], [5.26, 8.93, 3.8], [0.99, 9.85, 3.74], [4.79, 3.17, 10.67], [9.72, 0.55, 2.08], [9.68, 3.18, 2.58], [9.77, 5.96, 5.3], [4.24, 6.35, 5.07], [2.79, 9.72, 5.72], [7.58, 2.07, 1.94], [7.15, 7.8, 9.23], [6.97, 6.87, 6.57], [0.79, 5.05, 3.77], [4.98, 0.76, 9.96], [0.35, 4.01, 0.64], [7.21, 4.99, 0.99], [7.9, 10.55, 3.58], [9.73, 6.75, 7.61], [5.96, 4.19, 5.78], [9.83, 2.14, 10.57], [5.09, 3.27, 2.19], [2.7, 10.18, 10.72], [0.74, 8.92, 7.23], [4.16, 6.99, 0.99], [2.8, 0.57, 3.67], [6.64, 8.4, 1.59], [1.26, 1.03, 0.47], [6.61, 10.66, 0.84], [1.46, 6.8, 6.18], [7.25, 2.65, 10.5], [8.89, 9.81, 10.54], [5.2, 0.49, 6.48], [3.19, 0.33, 8.13], [5.15, 8.97, 10.26], [9.7, 5.78, 2.12], [8.42, 7.31, 0.25], [2.18, 7.57, 4.04], [2.36, 4.2, 6.07], [3.65, 1.19, 1.25], [9.04, 0.8, 7.12]], "Ta": [[2.85, 4.24, 7.88], [2.39, 5.71, 4.83], [10.39, 1.86, 6.27], [5.99, 2.33, 6.04], [7.19, 8.99, 10.78], [9.79, 4.79, 3.84], [8.74, 1.72, 3.47], [1.26, 8.71, 5.4], [3.47, 8.45, 10.89], [1.65, 4.8, 1.71], [3.76, 2.17, 3.06], [8.92, 10.43, 8.38], [8.83, 7.51, 5.95], [6.31, 10.09, 2.77]], "Zr": [[10.43, 0.3, 0.11], [5.82, 1.67, 0.77], [4.97, 5.01, 0.87], [7.76, 6.66, 2.23], [0.87, 7.23, 8.31], [4.03, 7.5, 3.02], [8.68, 6.35, 9.29], [3.09, 0.65, 5.98], [2.09, 10.69, 1.93], [10.02, 9.89, 3.29], [10.55, 7.62, 0.92], [8.67, 3.56, 0.73], [5.11, 10.47, 8.29], [6.1, 3.6, 9.11], [6.26, 5.89, 4.86], [0.12, 3.53, 9.61], [3.01, 1.19, 10.08], [5.61, 6.81, 8.21]]}}, "density": {"method": "The volume that VASP's r²SCAN+rVV10 gave after the learned potential's quench.", "known_error": "It was 4% from the measured density (root mean square) in 45 oxide glasses and dense films.", "g_per_cm3": 6.65}, "thermal_conductivity": {"method": "Calculated by the harmonic theory of Allen and Feldman, in r²SCAN+rVV10 without spin, by our plane-wave PAW DFT code. That relaxed the cell's atoms again at its volume, to 0.003 eV/Å, and found its force constants by perturbation theory, at 500 eV and Γ. They were interpolated to 4×4×4 wavevectors, with the long-ranged forces of the Born charges. A mode's diffusivity sums its couplings to the others by the heat flux, and we gave that sum's delta function a Gaussian's standard deviation of 1.1 meV, which is four spacings of the lower half of the modes. The modes have Bose–Einstein statistics, and the structure is frozen at every temperature. Anharmonicity, the long free paths of sound waves, any electrons' heat and a film's interfaces are left out.", "known_error": "It usually reads low, and it failed its check on films. For about 55 bulk oxide glasses at room temperature, it gave a median 0.8 of the measured value, and 0.65 to 1.1 for eight in ten. About a quarter of those were measured as diffusivities, which we multiplied by our own heat capacities. For 19 oxide and nitride films the median was 0.8 too, but that range was 0.5 to 1.6, and it predicted the changes between one laboratory's films no better than assuming none. In–Zn and In–Ga–Zn oxides read 0.45 to 0.75, and no oxide of Hf or Zr could be checked. Other temperatures are nearly unchecked, and the cold values can be much lower still, as Si₃N₄'s was at 100 K.", "at_300_k_w_per_m_k": 0.869, "along_x_y_and_z_at_300_k_w_per_m_k": [0.835, 0.882, 0.889], "by_temperature_w_per_m_k": {"100 K": 0.414, "150 K": 0.582, "200 K": 0.708, "250 K": 0.801, "300 K": 0.869, "400 K": 0.955, "500 K": 1.0, "600 K": 1.03}}, "dielectric_response": {"method": "Perturbation theory in r²SCAN+rVV10 by our DFT code, on a shifted 2×2×2 mesh, with the ions' part from the harmonic modes at Γ. One soft mode can dominate that part in a cell.", "known_error": "These weren't themselves checked against measurements. In 356 oxide cells both constants were a median 2% above those of a method in VASP, whose static constant erred by about 25% against measured oxides. That one was 1.6 to 1.8 times too high for five of nine films with much La or Zr, and only 0.4 to 0.6 of the four highest measured constants, those of Nb₂O₅, SrTa₂O₆, LaLuO₃ and a bismuth borate.", "electronic_dielectric_constant": 4.6, "static_dielectric_constant": 22.4, "mean_born_charges_e": {"O": -2.56, "Ta": 6.07, "Zr": 5.39}}, "run_times": ["r²SCAN+rVV10 relaxation, perturbation theory with a field and Allen–Feldman sums in our DFT code (103 atoms): 683 s on 16 vCPUs (AMD EPYC)."]}